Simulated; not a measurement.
{"formula": "KTlGeF6", "space_group": "P312", "property": "Bader charges", "method": {"name": "r²SCAN, with Bader's analysis of the density", "program": "our DFT code", "known_error": "In our tests on over 100 crystals, our DFT code's and VASP's mean charges of an element differed by 0.01 e in the median, and by about 0.3 e at most, in perchlorates, where our DFT code's match a calculation with all the electrons."}, "notes": ["A Bader charge is not an oxidation state: in a salt it's usually smaller, and in an alloy it also counts how the atoms share the space.", "Our own script averages the atoms' charges, and gives any maximum of the density on a bond between two like atoms of a non-metal or metalloid to those atoms.", "The values leave out spin–orbit coupling.", "The remaining notes are on the crystal's structure and ground state.", "Without spin–orbit coupling, the gap in r²SCAN of a halide of Tl or Pb is typically about 10% too narrow.", "With spin–orbit coupling a gap in r²SCAN is usually too narrow, so it needn't be nearer the real one than the gap without."], "structure": {"cell": {"a": 6.143, "c": 5.142}, "sites": [["K", "1a", 0, 0, 0], ["Tl", "1d", "1/3", "2/3", 0.5], ["Ge", "1e", "2/3", "1/3", 0], ["F", "6l", 0.4254, 0.091, 0.7992]], "relaxed_in": "r²SCAN", "starting_structure": "a calculated one from the Alexandria database"}, "values": {"mean_charges_e": {"K": 0.91, "Tl": 0.93, "Ge": 2.79, "F": -0.77}, "mean_basin_volumes_Å3": {"K": 19.8, "Tl": 33.6, "Ge": 5.5, "F": 16.6}}, "ground_state": {"method": "r²SCAN", "program": "our DFT code", "energy_above_hull_meV_per_atom": 57, "magnetic_order": "none"}, "notes_on_the_results": {"notes": ["The basins leave out 6% of the cell, where the density is under 0.001 electrons per bohr³."]}, "run_times": {"this_property": ["Our DFT code, r²SCAN single point with Bader charges (9 atoms, 288 k-points): 14 s on 4 vCPUs (Intel Xeon)."]}}